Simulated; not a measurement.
{"formula": "La3Pt", "space_group": "Cmcm", "property": "electric field gradients and quadrupole couplings", "method": {"name": "r²SCAN", "program": "dft", "known_error": "These runs use the DFT code's usual PAW data, as the ground state did."}, "notes": ["The gradients are for atoms at rest. Vzz is the tensor's principal value of largest size. A coupling is the size of eQVzz/h, for the isotope's tabulated quadrupole moment Q (Stone, IAEA, INDC(NDS)-0833, 2021). A site's number counts its element's sites in the structure's order.", "Spin–orbit coupling is left out, which can move the gradients at and beside Pt. In our tests it moved some heavy elements' by next to nothing, and Bi's in Bi₂Se₃ by over half.", "We haven't compared a gradient at Pt with measurement, so the known error doesn't cover it.", "The gradients are those of the magnetic state, whose order, uneven filling of the orbitals or slight distortion can give a site a gradient or an asymmetry that the structure's symmetry forbids. Where it makes a site's atoms differ, the largest is given. An NQR line leaves out the hyperfine field of that order, which would split it."], "caution": "Some of these results are doubtful; see the notes after them.", "structure": {"cell": {"a": 3.983, "b": 12.515, "c": 10.394}, "sites": [["La", "4c", 0, 0.0856, 0.25], ["La", "8f", 0, 0.359, 0.0649], ["Pt", "4c", 0, 0.7708, 0.25]], "relaxed_in": "r²SCAN", "starting_structure": "a calculated one from the Alexandria database"}, "values": {"sites": {"La1": {"Vzz_1e21_V_per_m2": 9.64, "asymmetry": 0.06, "isotope": "139La", "quadrupole_coupling_size_MHz": 48.0, "highest_NQR_line_MHz": 10.3}, "La2": {"Vzz_1e21_V_per_m2": 8.48, "asymmetry": 0.02, "isotope": "139La", "quadrupole_coupling_size_MHz": 42.2, "highest_NQR_line_MHz": 9.05}, "Pt": {"Vzz_1e21_V_per_m2": 26.6, "asymmetry": 0.11, "Vzz_axis": "along a"}}}, "ground_state": {"method": "r²SCAN", "program": "dft", "energy_above_hull_meV_per_atom": null, "magnetic_order": "ferrimagnetic", "kind_of_order_is_decided_in_this_method": false}, "notes_on_the_results": {"notes": ["The gradient at Pt is what is left of large parts that cancel.", "At La1 and La2, a coarser mesh of k-points may change the gradient by up to a quarter, or by 0.04 × 10²¹ V/m² where it is small.", "The remaining notes are on the crystal's structure and ground state.", "The magnetic order is undecided, since a rougher run with opposed spins, which are slight within the atomic spheres, ended near or below parallel spins and wasn't followed up. DFT often gives a metal weak moments that the real one lacks, so this one's may not be real.", "We don't give the energy above the hull, which is in doubt."]}, "run_times": {"this_property": ["r²SCAN single point with electric field gradients (8 atoms, 1,536 k-points, spin-polarised): 6.7 min on 16 vCPUs (Intel Xeon).", "r²SCAN single point with electric field gradients on a coarser k-mesh as a check (8 atoms, 800 k-points, spin-polarised): 2.5 min on 16 vCPUs (Intel Xeon).", "Together these used 2.4 vCPU-hours."]}}